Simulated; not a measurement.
{"formula": "TlOsCl5", "space_group": "P-1", "property": "relaxed structure and formation energy", "method": {"name": "r²SCAN+rVV10", "program": "our DFT code"}, "notes": ["The values with spin–orbit coupling rest on a further run, with no atom moved and the spins started along c. All the others leave it out. In our tests on six compounds, our DFT code and VASP differed by 0.01 eV per atom on average in the coupling's effect on the formation energy.", "The hull is built from a list of measured and predicted phases of these elements, in the same method. Most of those were relaxed by a learned potential and then loosely by DFT, which in a few left the potential's cell as it was.", "In our tests the cohesive energies of 22 transition metals missed by 0.4 eV per atom on average, and a compound carries its elements' errors in proportion.", "Without spin–orbit coupling, which lowers free atoms of Tl, Pb, Bi and Po, the cohesive energy is too high.", "A label such as Os1 counts that element's sites, in the structure's order.", "The formation energy is relative to hcp Tl, hcp Os and Cl₂ molecules.", "Our list of phases has no other structure of this formula, so none was compared.", "Its two gaps alone don't show whether spin–orbit coupling has inverted the bands.", "Without a U, the gap in r²SCAN+rVV10 of a compound with moments on an open d shell can be several times too narrow.", "With spin–orbit coupling a gap in r²SCAN+rVV10 is usually too narrow, unless the bands are inverted, so it needn't be nearer the real one than the gap without.", "The magnetic orders were compared without spin–orbit coupling, which is strong on Os, and can change which is lowest.", "r²SCAN+rVV10 can choose the wrong magnetic order, or give one to a crystal that really has none."], "caution": "Some of these results are doubtful; see the notes after them.", "structure": {"cell": {"a": 6.51, "b": 6.923, "c": 8.649, "alpha": 77.34, "beta": 68.95, "gamma": 72.79}, "sites": [["Tl", "2i", 0.1629, 0.5343, 0.7231], ["Os", "1a", 0, 0, 0], ["Os", "1f", 0.5, 0, 0.5], ["Cl", "2i", 0.1359, 0.0436, 0.7039], ["Cl", "2i", 0.2396, 0.1743, 0.0216], ["Cl", "2i", 0.2534, 0.6872, 0.0261], ["Cl", "2i", 0.3463, 0.3129, 0.367], ["Cl", "2i", 0.3707, 0.8235, 0.3717]], "relaxed_in": "r²SCAN+rVV10", "before_relaxation": {"source": "a calculated one from the Alexandria database", "space_group": "C2/c", "cell": {"a": 13.846, "b": 7.686, "c": 8.984, "beta": 110}, "sites": [["Tl", "4e", 0, 0.4558, 0.25], ["Os", "4a", 0, 0, 0], ["Cl", "4e", 0, 0.8949, 0.25], ["Cl", "8f", 0.1262, 0.21, 0.5218], ["Cl", "8f", 0.1279, 0.2073, 0.1123]]}}, "values": {"formation_energy_eV_per_atom": -0.842, "energy_above_hull_meV_per_atom": 46, "cohesive_energy_eV_per_atom": 3.34, "band_gap_eV": 0.37, "gap_is_direct": false, "least_direct_gap_eV": 0.47, "density_g_per_cm3": 5.51, "volume_Å3_per_atom": 24.62, "magnetic_order": "ferrimagnetic", "kind_of_order_is_decided_in_this_method": true, "net_moment_μB_per_formula_unit": 0.0, "formation_energy_with_spin_orbit_eV_per_atom": -0.821, "band_gap_with_spin_orbit_eV": 0.24, "dimensions_of_bonding": 3, "is_polar": false, "nearest_neighbours_Å": {"Os–Cl": 2.3, "Tl–Cl": 3.24}, "neighbours": {"Tl": "11 Cl at 3.24 to 3.50 Å", "Os1 and Os2": "6 Cl at 2.30 to 2.37 Å [OsCl₆ octahedron, angles 85 to 95°]", "Cl1": "2 Os at 2.37 Å (135° apart) and 2 Tl at 3.45 and 3.50 Å", "Cl2, Cl3 and Cl5": "1 Os at 2.30 to 2.32 Å and 2 Tl at 3.24 to 3.34 Å", "Cl4": "1 Os at 2.34 Å and 3 Tl (1 at 3.41, 1 at 3.43 and 1 at 3.48 Å)"}, "lowest_mixture_of_other_formulas": [{"formula": "Tl2OsCl6", "space_group": "I4/mmm", "share_of_atoms": 0.643, "formation_energy_eV_per_atom": -1.005, "structure_is_by_analogy": true}, {"formula": "OsCl4", "space_group": "Cmmm", "share_of_atoms": 0.357, "formation_energy_eV_per_atom": -0.676, "structure_is_from": "the Materials Project"}], "energy_above_that_mixture_meV_per_atom": 46}, "notes_on_the_results": {"notes": ["DFT reaches this structure both by itself and after a learned potential has taken the relaxation's first steps. No distortion of lower symmetry was looked for, except any that an order of spins or orbitals brings, so the crystal may be unstable against one.", "The crystal's relaxation began in space group C2/c with 14 atoms in the primitive cell, and didn't keep that symmetry.", "Through its 11 Cl, Tl shares faces with 2 Tl and 4 Os, an edge with 1 Tl, and corners with 4 Tl and 1 Os. Through its 6 Cl, Os1 shares faces with 4 Tl, and corners with 2 Os (Os–Cl–Os 135°). Through its 6 Cl, Os2 shares faces with 4 Tl, and corners with 2 Tl and 2 Os (Os–Cl–Os 135°).", "Its opposed Os moments are equal, as in an antiferromagnet, and it counts as ferrimagnetic only because no symmetry relates their sites.", "Against the structure on which the magnetic orders were first compared, the lowest one's relaxation strains the crystal by up to 15.1% and shifts atoms by up to 0.94 Å.", "The band gap runs from the top of the valence bands at the zone-boundary point k = (0, 0.5, 0.5) in the spin of the positive moments to the bottom of the conduction bands at the zone-boundary point k = (0, 0, 0.5) in the other. The least direct gap within one spin lies at the zone-boundary point k = (0.5, 0, 0). Here k is in the reciprocal axes of the conventional cell."], "on_the_method": {"known_error": "On compounds with a large volume per atom in our tests, it missed measured formation enthalpies by 0.06 eV per atom and volumes by 1.7% on average. Its competing phases and elements may have used any of our builds. Put on one zero, their energies agreed within 0.13 meV per atom in nine of ten, but about one magnetic run in fifty ended in another state."}}, "run_times": {"relaxation_and_ground_state": ["The learned potential PET-MAD, first guess at the structure, which DFT may not use (14 atoms): 16 s on 4 vCPUs (Intel Xeon).", "Our DFT code, r²SCAN+rVV10 single point, 2 runs (14 atoms): 19 s (48 k-points, light settings) and 39 s (30 k-points, spin-polarised) on 4 vCPUs (Intel Xeon).", "Our DFT code, r²SCAN+rVV10 single point, 31 runs (spin-polarised): from 7 s (14 atoms, 3×3×3 k-mesh) to 42 s (28 atoms, 48 k-points, light settings) on 16 vCPUs, summing to 10 min.", "Our DFT code, r²SCAN+rVV10 relaxation, 17 runs (spin-polarised): from 10 s (14 atoms, 3×3×3 k-mesh, 2 steps) to 4.9 min (28 atoms, 60 k-points, 17 steps) on 16 vCPUs, summing to 20 min.", "Our DFT code, r²SCAN+rVV10 single point with band energies, 4 runs (14 atoms, spin-polarised): from 15 s (48 k-points, bands at 18 k-points) to 53 s (120 k-points, bands at 204 k-points) on 16 vCPUs, summing to 2.1 min.", "Our DFT code, r²SCAN+rVV10+SOC single point with band energies, 2 runs (14 atoms, 48 k-points): 47 s (with a search for the band edges over many further k-points) and 50 s (bands at 18 k-points) on 16 vCPUs (Intel Xeon).", "Together these used 9.2 vCPU-hours."]}}